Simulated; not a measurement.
{"formula": "CdGaSbS", "space_group": "R3m", "property": "point defect", "of": {"defect": "S on Sb's site"}, "method": {"name": "HSE06 supercell at one k-point, with the atoms held where r²SCAN+rVV10 left them after a search in PBEsol, and corrected for its size", "program": "VASP 6.6.1, with our DFT code for the band gap and the permittivities, and pydefect 0.10.1 for the correction", "known_error": "This sort of defect wasn't checked systematically, but donors' levels deeper than 0.1 eV were 0.3 eV from measured ones on average, and anion vacancies' 0.5 eV."}, "notes": ["Charges from +1 to −1 were calculated, in a supercell of 48 atoms whose images lie 11.2 Å apart. There, at one mean-value k-point, away from Γ, VASP relaxed eleven defect structures with PBEsol, and then, with r²SCAN+rVV10, the best at each charge that the defect held. A relaxation stops, often at its first step in the second functional, once it is predicted to gain under 4 meV more in the first or 8 meV in the second, and that gain is counted. One that runs out of steps may have up to 50 meV left. The size correction (after Kumagai and Oba) uses a static permittivity of 11.7 to 12.4 by axis.", "Only the nearest neighbours are listed, so longer bonds may be left out.", "A shallow level's depth isn't the hybrid's own, since the model takes its mass and permittivity from the study in r²SCAN.", "The remaining notes are on the crystal's structure and ground state.", "Without spin–orbit coupling, a narrow gap in r²SCAN+rVV10 of a compound of Sb, Te, Hg or Tl can be too wide as well as too narrow.", "With spin–orbit coupling a gap in r²SCAN+rVV10 is usually too narrow, so it needn't be nearer the real one than the gap without."], "caution": "Some of these results are doubtful; see the notes after them.", "values": {"host_band_gap_eV": 0.91, "stable_charges": [1, 0], "transition_levels": [{"charges": "+1/0", "above_valence_band_eV": 0.9, "below_conduction_band_eV": 0.01, "kind": "shallow donor"}]}, "structure": {"cell": {"a": 4.239, "c": 20.65}, "sites": [["Cd", "3a", 0, 0, 0], ["Ga", "3a", 0, 0, 0.489], ["Sb", "3a", 0, 0, 0.8655], ["S", "3a", 0, 0, 0.3762]], "relaxed_in": "r²SCAN+rVV10", "starting_structure": "a calculated one, made by putting other elements into a structure from the Materials Project or the Crystallography Open Database and relaxing it with the learned potential PET-OMat"}, "ground_state": {"method": "r²SCAN+rVV10", "program": "our DFT code", "energy_above_hull_meV_per_atom": 14, "magnetic_order": "none"}, "repeats": [{"of": "the study of a defect in HSE06", "report": ["Our DFT code repeated one HSE06 run for each charge that counts, on the structure that was picked from VASP's runs, with its own PAW files. Counting from the valence-band top, it has (+1/0) shallow, about 0.013 eV from the conduction-band bottom by a hydrogen-like model (shallow, about 0.013 eV from the conduction-band bottom by a hydrogen-like model). VASP's values are in brackets. Any hydrogen-like estimate comes from our DFT code's own mass. The gap, the step from the supercell's k-point to the true valence-band top and the permittivity weren't repeated. Our DFT code's orbitals weren't examined, so VASP's runs decide which states count. A shallow level is a hydrogen-like estimate, and the search for a deeper state wasn't repeated.", "VASP finds no acceptor level, and the states that our DFT code repeated give none.", "The repeat doesn't remove any doubt that the notes give."], "run_times": {"this_calculation": ["Our DFT code, HSE06 single point, 2 runs (48 atoms, 1 k-point): 37 s and 96 s (charged cell) on 16 vCPUs.", "pydefect, finite-size charge corrections: 2 s on 4 vCPUs (AMD EPYC).", "Our DFT code, r²SCAN+rVV10 single point with band energies (4 atoms, 196 k-points, bands at 26 k-points): 11 s on 4 vCPUs (Intel Xeon).", "Together these used 36 vCPU-minutes."]}}], "notes_on_the_results": {"notes": ["VASP then ran HSE06 on two of the defect's structures and on the perfect cell, with the atoms held. Those are the states that were stable in r²SCAN or might become so, and the hybrid hasn't tested any other charge. The valence-band top is the perfect cell's highest level, moved by r²SCAN's step from its k-point to the true top, and the gap of 0.9 eV is HSE06's by our DFT code. These values leave out spin–orbit coupling, which narrows the ground state's gap by 0.20 eV.", "As the Fermi level rises through the gap, the defect's charge goes from +1 to 0. (+1/0) is shallow: no deeper state of its electron was found, and a hydrogen-like model with a calculated band mass of 0.14 free-electron masses binds it by roughly 0.013 eV. No negative state was found to be stable in the gap.", "Counting from the valence-band top, the study from r²SCAN+rVV10's energies, in the same gap, has (+1/0) shallow, about 0.013 eV from the conduction-band bottom by a hydrogen-like model.", "At a charge of +1, it has 3 Ga at 2.47 Å and 1 Cd at 2.76 Å, where Sb had 3 Ga at 2.60 Å and 1 Cd at 2.78 Å.", "In HSE06 some of the charge is in a band at a charge of 0, so that state is left out.", "At a charge of −1 the extra electrons spread widely from each of the search's usual starting structures that settled in PBEsol, whose conduction band lies too low. So four distorted starting structures were relaxed again at a k-point where that band lies 0.45 eV higher. The lowest structure that kept those electrons localised was relaxed in r²SCAN+rVV10 at the usual k-point, and kept them there too.", "These further numbers aren't settled. A state at a charge of 0 isn't counted, since some of the charge is in a band. If it is counted, then by HSE06's own states, at +1 and 0, (+1/0) lies 0.48 eV inside the conduction band. The energy of so spread an electron depends on the cell. At its one k-point, the perfect crystal's lowest empty level lies 0.79 eV above the conduction-band bottom, and the electron gains up to 0.10 eV by exchange with itself."]}, "run_times": {"this_property": ["Our DFT code, r²SCAN single point, 2 runs (4 atoms): 6 s (108 k-points) and 8 s (392 k-points) on 4 vCPUs (AMD EPYC).", "Our DFT code, r²SCAN single point with band energies, 4 runs (4 atoms): from 5 s (196 k-points, bands at 4 k-points) to 13 s (242 k-points, bands at 150 k-points) on 4 vCPUs (AMD EPYC), summing to 32 s.", "Our DFT code, HSE06 single point with band energies (4 atoms, 196 k-points, bands at 1 k-point): 36 s on 16 vCPUs (AMD EPYC).", "Our DFT code, r²SCAN DFPT Γ-point phonons, permittivity and Born charges with their ground state (4 atoms, 392 k-points, further k-points of its own for the field's response): 1.7 min on 4 vCPUs (AMD EPYC).", "pydefect, finite-size charge corrections, 12 runs: 1 to 2 s each on 4 vCPUs, summing to 20 s.", "Its runs, timed or not, include those on the perfect crystal, and the semilocal search for the defect's structures."]}}